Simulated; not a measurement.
{"formula": "Sc2IrAgC", "space_group": "P4/mmm", "property": "relaxed structure and formation energy", "method": {"name": "r²SCAN", "program": "dft", "known_error": "On alloys and other crystals with few anions or none in our tests, it missed measured formation enthalpies by 0.05 eV per atom and volumes by 1.5% on average. Its competing phases and elements may have used any of our builds. Put on one zero, their energies agreed within 0.13 meV per atom in nine of ten, but about one magnetic run in fifty ended in another state."}, "notes": ["A learned potential took the relaxation's first steps, and DFT finished it. No distortion of lower symmetry was looked for, except any that an order of spins or orbitals brings, so the crystal may be unstable against one.", "The values with spin–orbit coupling rest on a further run, with no atom moved. All the others leave it out.", "The hull is built from a list of measured and predicted phases of these elements, in the same method. Most of those were relaxed by a learned potential and then loosely by DFT, which in a few left the potential's cell as it was.", "In our tests the cohesive energies of 22 transition metals missed by 0.4 eV per atom on average, and a compound carries its elements' errors in proportion.", "The states at the Fermi level are averaged over about 0.1 eV.", "Our list of phases has no other structure of this formula, so none was compared."], "values": {"formation_energy_eV_per_atom": -0.599, "energy_above_hull_meV_per_atom": 90, "cohesive_energy_eV_per_atom": 5.73, "band_gap_eV": 0.0, "states_at_fermi_level_per_eV_per_atom": 0.2, "unenhanced_sommerfeld_coefficient_mJ_per_K2_per_mol_of_atoms": 0.47, "density_g_per_cm3": 8.16, "volume_Å3_per_atom": 16.35, "magnetic_order": "none", "formation_energy_with_spin_orbit_eV_per_atom": -0.6, "band_gap_with_spin_orbit_eV": 0.0, "states_at_fermi_level_with_spin_orbit_per_eV_per_atom": 0.19, "dimensions_of_bonding": 3, "is_polar": false, "nearest_neighbours_Å": {"Ir–C": 1.92, "Sc–C": 2.31, "Sc–Ag": 3.0}, "neighbours": {"Sc": "2 C at 2.31 Å (180° apart), 4 Ir at 3.00 Å, 4 Ag at 3.00 Å and 4 Sc at 3.26 Å", "Ir": "2 C at 1.92 Å (180° apart), 8 Sc at 3.00 Å and 4 Ag at 3.26 Å", "Ag": "8 Sc at 3.00 Å and 4 Ir at 3.26 Å [cuboctahedron]", "C": "2 Ir at 1.92 Å (180° apart) and 4 Sc at 2.31 Å [CIr₂Sc₄ octahedron]"}, "shortest_distances_of_other_pairs_Å": {"Ir–Ir": 3.84, "Ag–Ag": 3.84}, "lowest_mixture_of_other_formulas": [{"formula": "ScIr", "space_group": "Pm-3m", "share_of_atoms": 0.4, "formation_energy_eV_per_atom": -1.122, "structure_is_from": "the Materials Project"}, {"formula": "Sc3C4", "space_group": "P4/mnc", "share_of_atoms": 0.35, "formation_energy_eV_per_atom": -0.554, "structure_is_from": "the Materials Project"}, {"formula": "ScAg4", "space_group": "I4/m", "share_of_atoms": 0.25, "formation_energy_eV_per_atom": -0.187, "structure_is_from": "the Materials Project"}], "energy_above_that_mixture_meV_per_atom": 90}, "structure": {"cell": {"a": 4.614, "c": 3.842}, "sites": [["Sc", "2e", 0, 0.5, 0.5], ["Ir", "1a", 0, 0, 0], ["Ag", "1c", 0.5, 0.5, 0], ["C", "1b", 0, 0, 0.5]], "relaxed_in": "r²SCAN", "before_relaxation": {"source": "a calculated one from the Alexandria database", "space_group": "P4/mmm", "cell": {"a": 4.629, "c": 3.879}, "sites": [["Sc", "2e", 0, 0.5, 0.5], ["Ir", "1a", 0, 0, 0], ["Ag", "1c", 0.5, 0.5, 0], ["C", "1b", 0, 0, 0.5]]}}, "notes_on_the_results": {"notes": ["The formation energy is relative to hcp Sc (ferromagnetic in r²SCAN, unlike the real metal; the moments lower that metal by about 40 meV per Sc atom), fcc Ir, fcc Ag and graphite.", "No lower state came from starting with parallel spins.", "Its electrons could fill whole bands, but these overlap the next by at least 1.93 eV."]}, "run_times": {"relaxation_and_ground_state": ["The learned potential PET-MAD, first guess at the structure, which DFT may not use (5 atoms): 12 s on 4 vCPUs (AMD EPYC).", "r²SCAN single point, 5 runs (5 atoms): from 5 s (384 k-points, light settings) to 8 s (384 k-points, spin-polarised, light settings) on 4 vCPUs (AMD EPYC), summing to 34 s.", "r²SCAN relaxation, 2 runs (5 atoms): 9 s (448 k-points, 5 steps) and 15 s (1,024 k-points, 4 steps) on 4 vCPUs (AMD EPYC).", "r²SCAN single point with band energies (5 atoms, 504 k-points, bands at 246 k-points): 7 s on 4 vCPUs (AMD EPYC).", "r²SCAN single point with density of states (5 atoms, 250 k-points, 2,000-point k-mesh for the density of states): 11 s on 4 vCPUs (AMD EPYC).", "r²SCAN+SOC single point with density of states (5 atoms, 250 k-points, 2,000-point k-mesh for the density of states): 27 s on 16 vCPUs (Intel Xeon).", "Together these used 13 vCPU-minutes."]}}